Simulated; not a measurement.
{"formula": "Ba4RhO6", "space_group": "R-3c", "property": "refractive index and optical absorption", "method": {"name": "r²SCAN by independent particles, moved to HSE06's gap, without excitons, local fields, phonons or spin–orbit coupling", "program": "dft", "known_error": "We have no test on magnets, and in our tests on 54 other crystals with direct gaps over 1.2 eV, it missed the refractive index measured below the gap by 3% on average."}, "notes": ["The onsets share the error of HSE06's gap. In our one test on a magnet of a 4d or 5d metal HSE06's gap was about 2 eV wider than the measured one, and in 44 magnetic insulators of 3d metals it missed by 0.7 eV on average.", "The remaining notes are on the crystal's structure and ground state.", "r²SCAN can choose the wrong magnetic order, or give one to a crystal that really has none."], "caution": "Some of these results are doubtful; see the notes after them.", "values": {"refractive_index_at_long_wavelengths": 2.28, "electronic_permittivity": 5.18, "refractive_index_at_589_nm": 1.84, "refractive_index_at_589_nm_by_polarisation": {"across c": 1.85, "along c": 1.81}, "birefringence_at_long_wavelengths": 0.137, "birefringence_at_589_nm": 0.092, "abbe_number": null, "onset_of_direct_absorption_at_1_per_μm_eV": 1.57, "onset_above_band_gap_eV": 0.06, "onset_of_direct_absorption_at_10_per_μm_eV": 1.63, "direct_absorption_at_589_nm_per_μm": 2.3, "efficiency_of_an_ideal_solar_cell_0.5_μm_thick_by_direct_absorption_percent": 24.4}, "structure": {"cell": {"a": 10.223, "c": 12.652}, "sites": [["Ba", "6a", 0, 0, 0.25], ["Ba", "18e", 0.3691, 0, 0.25], ["Rh", "6b", 0, 0, 0], ["O", "36f", 0.0219, 0.176, 0.4064]], "relaxed_in": "r²SCAN", "starting_structure": "a calculated one from the Alexandria database"}, "ground_state": {"method": "r²SCAN", "program": "dft", "energy_above_hull_meV_per_atom": 0, "magnetic_order": "antiferromagnetic"}, "notes_on_the_results": {"notes": ["Every transition is moved up by 1.28 eV, which makes the least direct gap 1.51 eV, as in HSE06. That is also its band gap.", "The transition across r²SCAN's least direct gap is forbidden or nearly so: its Kane energy 2|p|²/m is under 0.01 eV. No transition at that point up to 3.0 eV higher has a mean Kane energy of 1 eV.", "The polarisations' onsets lie close together: their spread, from where one reaches 1 per μm to where all do, is 0.04 eV.", "Up to 9 eV, the mean ε₂, smoothed, has 6 peaks, of which the lowest in energy and the most prominent are 4.0 at 1.7 eV, 1.6 at 3.2 eV, 4.0 at 5.4 eV and 6.8 at 6.9 eV.", "Light of 589 nm lies above the direct gap, so the index there is the real part of a complex one, which we haven't tested and which can change fast with the wavelength. The mean index rises by 0.2846 from 656 to 486 nm, for an Abbe number of 3.0, which doesn't count, since the crystal absorbs at or near those wavelengths.", "Sunlight (AM1.5G) offers 28.7 mA/cm² above the band gap of 1.51 eV, of which a film 500 nm thick on a mirror, with no reflection at its front, absorbs 22.0. With only the radiative loss of a perfect absorber with that gap, a film's efficiency would be 24.4%. That is as uncertain as the absorption near the edge.", "The shift exceeds the gap that it corrects, so the strength of the absorption near the edge is uncertain. Where that absorption is strong, the index is uncertain too, even at long wavelengths. In a magnet one shift for all transitions is crude, and those within an ion's own shell, which colour many such crystals, are missing. Its magnetic order, with its orbitals, has less symmetry than the given structure, and so adds to any difference between polarisations. Domains, or warmth, would average that part out.", "The order of its spins splits polarisations that the given structure makes alike, so the spread of the onsets is unsure, and the birefringence may owe something to that order.", "HSE06 can hold up moments and open a false gap in a compound of a 4d or 5d metal that is really a metal, as many ruthenates and molybdates are.", "The remaining notes are on the crystal's structure and ground state.", "A distortion to a lower symmetry strains the crystal by up to 0.5% and shifts atoms by up to 0.05 Å, which is averaged out in the structure that is given.", "Without a U, the gap in r²SCAN of a compound with moments on an open d shell can be several times too narrow.", "The ground state leaves out spin–orbit coupling, which is strong on Rh, and can change or remove the moments, and with them the order and any gap."]}, "run_times": {"this_property": ["HSE06 single point with band energies (44 atoms, 12 k-points, bands at 6 k-points, spin-polarised): 3.0 min on 32 vCPUs (AMD EPYC).", "r²SCAN single point with independent-particle optics, 2 runs (44 atoms, 54 k-points, spin-polarised): 3.2 min (1 k-point for the optics, 152 empty bands) and 2.2 h (252 empty bands) on 16 vCPUs (AMD EPYC).", "Together these used 37 vCPU-hours."]}}